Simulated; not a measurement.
{"formula": "C", "crystal": "diamond", "space_group": "Fd-3m", "property": "how much a point defect lowers the lattice thermal conductivity", "of": {"defect": "S on C's site", "site": "8a (0.125, 0.125, 0.125)", "charge": 0, "unpaired_electrons": 0, "guest's_distance_from_that_site_in_r²SCAN_Å": 0.29, "masses_amu": {"S": 32.1, "C": 12.0}, "1e20_per_cm3_as_percent_of_the_atoms": 0.056}, "series": ["Defects on C's site in diamond, at a charge of 0, as scatterers of heat", "S on C's site in diamond, at each charge, as a scatterer of heat", "S on C's site in different crystals, at a charge of 0, as a scatterer of heat"], "method": {"programs": "VASP 6.6.1 for the forces, phono3py 4.13 for three-phonon scattering and the Boltzmann equation, FourPhonon 1.3 for four-phonon scattering, and our own scripts for the sum over the three lowest branches, isotope scattering (by Tamura's formula), relaxations, force constants and T-matrix", "steps": ["The defect's spin and starting structure were taken from a separate search of ours in VASP, among several structures. By that search's energies in r²SCAN, set against HSE06's band edges, this is its stable charge for Fermi levels from 3.73 to 4.96 eV above the valence-band top, in a gap of 5.3 eV.", "It was relaxed in r²SCAN in supercells of 64 and 216 sites, and from r²SCAN's structure in HSE06 and in PBEsol in 64, each at that method's own lattice constants. Since one k-point can distort a defect in the small supercell, r²SCAN relaxed it there with 4 symmetric ones, and the force that one alone then leaves was taken out of the other two methods' first relaxations. Its distances and stretching constants are given for the large supercell in r²SCAN, and for the small one in the other two.", "In each of those, force constants were calculated for the guest and its first neighbours, and for any far-moved or spin-bearing atoms and their neighbours, by moves of ±0.02 Å, with symmetry used for equivalent atoms. In r²SCAN's small supercell that was done for the nearest 17 atoms, out to about the second neighbours, and every method takes the outer ones' part from there. HSE06 and PBEsol take the change from the small supercell to the large one from r²SCAN. Further out, to about 7 Å, the change in the force constants comes from the defect's strain and the pure crystal's third-order constants.", "Each phonon's rate of scattering is the T-matrix's, which holds to all orders for one defect in an endless crystal (after Mingo and others, 2010). It's averaged over the defect's orientations, multiplied by the concentration, and added to the phonon's other rates. A rate that is given for a frequency is a weighted mean over the phonons within about 12% of it, each scaled to it as the fourth power (or within about 20% and as the square, for the pure crystal's). So near a sharp resonance it can be far from the rate at that very frequency. Mass and bonds interfere, so their separate parts don't add up to the whole. A resonance here is a frequency at which one scattering channel's phase shift rises through an odd multiple of π/2, where that channel scatters as strongly as it can. It may be sharp or very broad, and is counted only if the shift goes on by at least 0.1π before it falls back. The shifts are found with the crystal's spectrum smoothed over about 0.2% of its highest frequency, so a resonance that needs a sharper feature of that spectrum, such as a flat band's edge, isn't counted. In 200 tests on coarser grids of frequencies and wavevectors, 96% gave the same result within 3%. In the others the lowest resonance moved by up to 60%, or was found on only one grid.", "The pure crystal was relaxed in each method, at 0 K and with no thermal expansion. HSE06's was relaxed in r²SCAN with the hybrid's change in the forces and stress added, as found in a supercell of 64 atoms.", "Its harmonic force constants come from moving each atom by ±0.02 Å, in r²SCAN in a supercell of 216 atoms. HSE06's and PBEsol's are those, plus the method's own difference from r²SCAN in 64 atoms. Each supercell has one k-point, away from Γ, and a cutoff of 420 eV.", "Its third- and fourth-order constants were fitted to the forces in small, randomly shaken supercells, in r²SCAN and in PBEsol. HSE06 has no fit of its own. It takes r²SCAN's, with the third order multiplied by 1.06, the ratio of the two methods' cubic forces in one shaken supercell.", "The conductivity is the lattice's alone, with three-phonon, four-phonon and natural isotope scattering, and is a mean over directions unless one is named. Relaxation times were summed over a mesh of 29,791 wavevectors, except in the three lowest branches, which our own script summed over 6,000 distinct ones that crowd towards Γ. There the three- and four-phonon rates are interpolated, with the three-phonon ones near Γ calculated on meshes two and four times as fine. For longer waves than were calculated, both are taken to fall as the square of the frequency. What the full solution of the Boltzmann equation adds to the relaxation times' result was taken from a mesh of 9,261 wavevectors, and the tunnelling between branches was added."], "known_error": "This method missed our pass mark against measurements at 300 K. For 11 impurities that give few free carriers, r²SCAN's added thermal resistivity is typically off by a factor of 1.6, either way, where the mark was 1.5. The worst three are off by 2.5 to 3, and the conductivity itself typically by 22%. Of 21 pairs of their samples that differ clearly, 15 are in the right order. A twelfth impurity gave no result. The change in the force constants is cut off beyond the nearest atoms, in every method alike. Against r²SCAN's own forces for a frozen sound wave, on ten dopants, that put the bonds' part of the scattering off by about 10% in the middle of the acoustic band, and by a typical factor of 1.5 (2.7 at worst) at the lowest frequencies tested, either way. Against published calculations of 12 defects, r²SCAN's added resistivity is within 40% for nine. For three shallow dopants it's about two to four times smaller than theirs, which we haven't explained."}, "results": {"r²SCAN": {"mean_conductivity_at_300_K_W_per_m_K": {"pure": 2250, "1e17 per cm³": 2220, "1e18 per cm³": 2010, "1e19 per cm³": 1220, "1e20 per cm³": 431, "1e21 per cm³": 136}, "defects_per_cm3_that_lower_it_by": {"a tenth": 9.2e+17, "half": 1.3e+19}, "with_1e20_defects_per_cm3": {"fall_at_300_K_percent": 81, "added_thermal_resistivity_at_300_K_m_K_per_kW": 1.9, "conductivity_at_300_K_with_part_of_the_scattering_W_per_m_K": {"the change of mass alone": 869, "the change of the bonds alone": 491}, "other_conductivities_W_per_m_K": {"at 200 K": {"pure": 4770, "with_defects": 744}, "at 400 K": {"pure": 1540, "with_defects": 374}, "at 600 K": {"pure": 964, "with_defects": 338}, "with boundaries that limit free paths to 20 nm, at 300 K": {"pure": 77.9, "with_defects": 56.9}, "with boundaries that limit free paths to 100 nm, at 300 K": {"pure": 314, "with_defects": 133}, "with boundaries that limit free paths to 1000 nm, at 300 K": {"pure": 1220, "with_defects": 227}}, "below_which_half_of_the_heat_is_carried_by_relaxation_times_at_300_K": {"frequency_THz": {"pure": 14}, "free_path_nm": {"pure": 500}}, "mean_scattering_rates_of_phonons_at_300_K_per_ns": {"4 THz": {"by_their_mass_alone": 0.13, "in_the_pure_crystal": 4.3}, "6 THz": {"by_their_mass_alone": 0.8, "in_the_pure_crystal": 8.7}, "8 THz": {"by_their_mass_alone": 3.3}, "12 THz": {"by_their_mass_alone": 47, "in_the_pure_crystal": 19}, "16 THz": {"in_the_pure_crystal": 21}, "24 THz": {"by_their_mass_alone": 64, "in_the_pure_crystal": 40}}}, "lowest_resonance": {"frequency_THz": 8.1}, "the_guest's_neighbours": [{"to": "3 C", "distance_Å": 1.67, "stretching_constant_eV_per_Å2": 21.4}, {"to": "1 C", "distance_Å": 1.98, "stretching_constant_eV_per_Å2": 8.5}], "C's_neighbours_in_the_pure_crystal": [{"to": "4 C", "distance_Å": 1.54, "stretching_constant_eV_per_Å2": 13.8}], "principal_stiffnesses_against_moving_that_atom_alone_eV_per_Å2": {"S": [27.5, 55.2, 55.2], "C in the pure crystal": [46.2, 46.2, 46.2]}}, "HSE06": {"mean_conductivity_at_300_K_W_per_m_K": {"pure": 2510, "1e17 per cm³": 2480, "1e18 per cm³": 2220, "1e19 per cm³": 1350, "1e20 per cm³": 484, "1e21 per cm³": 150}, "defects_per_cm3_that_lower_it_by": {"a tenth": 8.4e+17, "half": 1.2e+19}, "with_1e20_defects_per_cm3": {"fall_at_300_K_percent": 81, "added_thermal_resistivity_at_300_K_m_K_per_kW": 1.7, "conductivity_at_300_K_with_part_of_the_scattering_W_per_m_K": {"the change of mass alone": 984, "the change of the bonds alone": 544}, "other_conductivities_W_per_m_K": {"at 200 K": {"pure": 5440, "with_defects": 833}, "at 400 K": {"pure": 1700, "with_defects": 416}, "at 600 K": {"pure": 1060, "with_defects": 374}, "with boundaries that limit free paths to 20 nm, at 300 K": {"pure": 79.3, "with_defects": 58.1}, "with boundaries that limit free paths to 100 nm, at 300 K": {"pure": 323, "with_defects": 138}, "with boundaries that limit free paths to 1000 nm, at 300 K": {"pure": 1300, "with_defects": 243}}, "below_which_half_of_the_heat_is_carried_by_relaxation_times_at_300_K": {"frequency_THz": {"pure": 14}, "free_path_nm": {"pure": 580}}, "mean_scattering_rates_of_phonons_at_300_K_per_ns": {"4 THz": {"by_their_mass_alone": 0.12, "in_the_pure_crystal": 3.3}, "6 THz": {"by_their_mass_alone": 0.75, "in_the_pure_crystal": 6.9}, "8 THz": {"by_their_mass_alone": 3.1, "in_the_pure_crystal": 11}, "12 THz": {"by_their_mass_alone": 42}, "16 THz": {"in_the_pure_crystal": 19}, "24 THz": {"by_their_mass_alone": 63, "in_the_pure_crystal": 38}}}, "lowest_resonance": {"frequency_THz": 9.4}, "the_guest's_neighbours": [{"to": "3 C", "distance_Å": 1.67, "stretching_constant_eV_per_Å2": 22.3}, {"to": "1 C", "distance_Å": 1.93, "stretching_constant_eV_per_Å2": 7.1}], "C's_neighbours_in_the_pure_crystal": [{"to": "4 C", "distance_Å": 1.53, "stretching_constant_eV_per_Å2": 15.6}], "principal_stiffnesses_against_moving_that_atom_alone_eV_per_Å2": {"S": [27.9, 57.5, 57.5], "C in the pure crystal": [48.9, 48.9, 48.9]}}, "PBEsol": {"mean_conductivity_at_300_K_W_per_m_K": {"pure": 2220, "1e17 per cm³": 2190, "1e18 per cm³": 1960, "1e19 per cm³": 1180, "1e20 per cm³": 400, "1e21 per cm³": 117}, "defects_per_cm3_that_lower_it_by": {"a tenth": 8.3e+17, "half": 1.2e+19}, "with_1e20_defects_per_cm3": {"fall_at_300_K_percent": 82, "added_thermal_resistivity_at_300_K_m_K_per_kW": 2.1, "conductivity_at_300_K_with_part_of_the_scattering_W_per_m_K": {"the change of mass alone": 883, "the change of the bonds alone": 452}, "other_conductivities_W_per_m_K": {"at 200 K": {"pure": 4770, "with_defects": 644}, "at 400 K": {"pure": 1510, "with_defects": 358}, "at 600 K": {"pure": 934, "with_defects": 328}, "with boundaries that limit free paths to 20 nm, at 300 K": {"pure": 79.5, "with_defects": 57.7}, "with boundaries that limit free paths to 100 nm, at 300 K": {"pure": 319, "with_defects": 133}, "with boundaries that limit free paths to 1000 nm, at 300 K": {"pure": 1210, "with_defects": 220}}, "below_which_half_of_the_heat_is_carried_by_relaxation_times_at_300_K": {"frequency_THz": {"pure": 14}, "free_path_nm": {"pure": 490}}, "mean_scattering_rates_of_phonons_at_300_K_per_ns": {"4 THz": {"by_their_mass_alone": 0.14, "in_the_pure_crystal": 4.1}, "6 THz": {"by_their_mass_alone": 0.85, "in_the_pure_crystal": 8.2}, "8 THz": {"by_their_mass_alone": 3.6}, "12 THz": {"by_their_mass_alone": 54, "in_the_pure_crystal": 19}, "24 THz": {"by_their_mass_alone": 63, "in_the_pure_crystal": 42}}}, "lowest_resonance": {"frequency_THz": 7.7}, "the_guest's_neighbours": [{"to": "3 C", "distance_Å": 1.69, "stretching_constant_eV_per_Å2": 19.0}, {"to": "1 C", "distance_Å": 1.93, "stretching_constant_eV_per_Å2": 6.1}], "C's_neighbours_in_the_pure_crystal": [{"to": "4 C", "distance_Å": 1.54, "stretching_constant_eV_per_Å2": 14.2}], "principal_stiffnesses_against_moving_that_atom_alone_eV_per_Å2": {"S": [25.4, 51.0, 51.0], "C in the pure crystal": [45.1, 45.1, 45.1]}}}, "structure": {"host": {"cell_in_Å": {"r²SCAN": {"a": 3.561}, "HSE06": {"a": 3.543}, "PBEsol": {"a": 3.555}}, "sites_in_r²SCAN": [["C", "8a", 0.125, 0.125, 0.125]], "origin_choice": 2, "starting_structure": "a measured one from the Crystallography Open Database"}, "the_guest's_place_in_r²SCAN_as_fractions_of_the_cell": [0.079, 0.077, 0.171], "nearby_atoms_in_r²SCAN_in_Å_from_the_guest_with_x_along_a_and_y_in_the_plane_of_a_and_b": [["S", 0.0, 0.0, 0.0], ["C", 1.2, -0.81, 0.83], ["C", -0.83, 1.2, 0.83], ["C", -0.83, -0.81, -1.2], ["C", 1.14, 1.15, -1.14], ["C", -1.65, -1.64, -0.19], ["C", -1.65, 0.2, 1.65], ["C", 0.19, -1.64, 1.65], ["C", 0.16, -1.63, -1.99], ["C", 1.99, -1.63, -0.16], ["C", 0.16, 2.0, 1.64], ["C", -1.65, 0.17, -2.0], ["C", -1.64, 2.0, -0.16], ["C", 2.0, 0.17, 1.65], ["C", -0.72, -2.5, 0.72], ["C", -0.72, -0.71, 2.51], ["C", -2.51, -0.71, 0.72]]}, "notes": {"on all the methods": ["These values are for this defect alone, spread at random, with no clusters or precipitates. The higher concentrations may be far more than the crystal can dissolve.", "Spin–orbit coupling is left out.", "In r²SCAN, the added resistivity at 1e20 per cm³ changes by 1.2% without the finest mesh of wavevectors, by relaxation times, and by 7% if the second neighbours' own force constants come from the strain alone.", "In the small supercell, one k-point leaves a force of up to 0.73 eV/Å in r²SCAN on the structure that was relaxed with several. So the defect feels its periodic images strongly there, and the other methods' differences from r²SCAN are less sure.", "In the small supercell, r²SCAN's relaxation had first stopped on a saddle point, as its force constants showed. Pushed off that and relaxed again, it ended 0.141 eV lower, and that is the structure used.", "The pure crystal's own force constants and scattering rates were calculated once beforehand, in 65 core-hours, which the runs below leave out."], "on HSE06": ["Force constants that should be equal differ from their mean by up to 2.06 eV/Å², or 4.2% of a host atom's stiffness, so they are rough.", "Left free, it lost some of the symmetry of r²SCAN's structure in the small supercell, but gained only 2 meV by that. The single k-point lacks that symmetry too and is the likely cause, so it was relaxed again with the symmetry held, and that is the structure used."], "on PBEsol": ["Force constants that should be equal differ from their mean by up to 2.24 eV/Å², or 5% of a host atom's stiffness, so they are rough.", "Relaxed with one k-point, it left r²SCAN's structure. So it was relaxed again with 4 symmetric ones, from both structures. The lower result is used, or that from r²SCAN's if they lie within 3 meV. That structure lies within 0.02 Å of r²SCAN's."]}, "run_times": ["r²SCAN relaxation in VASP, 3 runs (64 atoms): 31 to 362 s each on 32 vCPUs (AMD EPYC, Intel Xeon).", "r²SCAN relaxation in VASP, 3 runs (64 to 216 atoms): 36 to 498 s each on 16 vCPUs (AMD EPYC, Intel Xeon).", "r²SCAN force constants in VASP, 6 runs (64 to 216 atoms): 636 to 1,338 s each on 16 vCPUs (AMD EPYC, Intel Xeon).", "the change in the force constants, and the supercell's stability, 10 runs: 1 to 2 s each on 4 vCPUs (AMD EPYC, Intel Xeon).", "the T-matrix, and the Boltzmann equation in phono3py, 3 runs: 410 to 448 s each on 16 vCPUs (AMD EPYC).", "the scattering's phase shifts, for any resonances, 3 runs: 63 to 98 s each on 16 vCPUs (AMD EPYC, Intel Xeon).", "HSE06 relaxation in VASP, 2 runs (64 atoms): 199 to 284 s each on 16 vCPUs (Intel Xeon).", "HSE06 force constants in VASP, 2 runs (64 atoms): 788 to 1,380 s each on 16 vCPUs (AMD EPYC).", "PBEsol relaxation in VASP, 4 runs (64 atoms): 14 to 117 s each on 16 vCPUs (AMD EPYC, Intel Xeon).", "PBEsol force constants in VASP, 3 runs (64 atoms): 96 to 203 s each on 16 vCPUs (AMD EPYC, Intel Xeon).", "PBEsol relaxation in VASP, 2 runs (64 atoms): 59 to 131 s each on 32 vCPUs (Intel Xeon)."]}